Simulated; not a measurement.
{"formula": "Cs3NdCl6", "space_group": "Pbcm", "property": "Bader charges", "method": {"name": "r²SCAN+rVV10, with Bader's analysis of the density", "program": "our DFT code", "known_error": "In our tests on ten compounds of lanthanides with 4f in the core, our DFT code's charge on the lanthanide was 0.03 to 0.08 e higher than VASP's, and no other element's differed by more."}, "notes": ["A Bader charge is not an oxidation state: in a salt it's usually smaller, and in an alloy it also counts how the atoms share the space.", "Our own script averages the atoms' charges, and gives any maximum of the density on a bond between two like atoms of a non-metal or metalloid to those atoms.", "The remaining notes are on the crystal's structure and ground state.", "Nd is calculated as trivalent, with its 4f electrons held in the core, so their moment and levels are left out. Its PAW file is pslibrary's, regenerated with an added f projector that was set by agreement with VASP.", "The gap in r²SCAN+rVV10 is usually too narrow, but the 4f levels that are left out, above all Pr's and Tb's, can really lie inside a wide gap, and make the real one narrower still."], "structure": {"cell": {"a": 8.164, "b": 13.01, "c": 26.73}, "sites": [["Cs", "8e", 0.1782, 0.2429, 0.1609], ["Cs", "8e", 0.2753, 0.5902, 0.55], ["Cs", "8e", 0.3128, 0.5925, 0.1542], ["Nd", "4c", 0.209, 0.25, 0], ["Nd", "4d", 0.2581, 0.9178, 0.25], ["Cl", "4d", 0.121, 0.725, 0.25], ["Cl", "4d", 0.4005, 0.1088, 0.25], ["Cl", "8e", 0.0408, 0.6755, 0.0582], ["Cl", "8e", 0.0518, 0.5253, 0.6742], ["Cl", "8e", 0.2305, 0.0797, 0.558], ["Cl", "8e", 0.4454, 0.1607, 0.0585], ["Cl", "8e", 0.4596, 0.6387, 0.6725]], "relaxed_in": "r²SCAN+rVV10", "starting_structure": "a measured one from the Crystallography Open Database"}, "values": {"mean_charges_e": {"Cs": 0.87, "Nd": 2.14, "Cl": -0.79}, "mean_basin_volumes_Å3": {"Cs": 38.4, "Nd": 18.4, "Cl": 35.7}}, "ground_state": {"method": "r²SCAN+rVV10", "program": "our DFT code", "energy_above_hull_meV_per_atom": 7, "magnetic_order_without_4f_moments": "none"}, "run_times": {"this_property": ["Our DFT code, r²SCAN+rVV10 single point with Bader charges (80 atoms, 18 k-points): 2.8 min on 16 vCPUs (Intel Xeon)."]}}